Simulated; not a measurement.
{"material": "amorphous Al₂Si₂O₇ on monolayer MoSe₂", "family": "amorphous insulators on monolayer channels", "design": {"channel": "MoSe2", "host": "Si", "guest": "Al", "share": 0.5, "nitrogen": 0}, "what": "one periodic stack of amorphous Al₂Si₂O₇ and monolayer MoSe₂, with two interfaces", "formula": "Al26Mo12H8O95Se24Si26", "method": "A stack is periodic, with one perfect trigonal prismatic sheet of 12 formula units between the two faces of a film of the insulator. The film was melted and quenched alone by the learned potential PET-MAD, with every mass set to 25 u, and four hydrogens on each face, which extra anions balance (two H₂O in an oxide). Restraints kept it within 21 Å, the anions apart, and each hydrogen on an anion near its face. That potential, with D3's dispersion, laid the sheet on the film and set the stack's height. Then r²SCAN+rVV10 relaxed its atoms for up to about eight steps at Γ, and r²SCAN at one other k-point lined up the sheet and the film's middle by the potentials at their atoms. The insulator's edges are medians over 6 cells of the glass alone, which PET-MAD quenched and r²SCAN relaxed. They are from PBE0 with 1/ε∞ of exact exchange, in one snapshot of PET-MAD's zero-point and 300 K vibrations. The sheet is cut from the 2H crystal, as r²SCAN+rVV10 relaxes that. Its edges are the free sheet's in HSE06, each moved as spin–orbit coupling moves r²SCAN's. The code is our DFT code, but for the crystal, the spin–orbit shifts and the glass's ε∞, which are VASP's.", "check_against_measurements": {"summary": "This method failed its check, against 20 barriers for holes by photoemission on MoS₂ and WS₂ of one or more layers. A change of insulator was 1.31 eV off (root mean square), where 0.5 was allowed and predicting no change gives 1.28. The values were 1.0 eV off, and the worst, one each of TiO₂ and ZnO, 2.5 eV. Three changes of channel on silica were 0.95 eV off, against 0.57. Six conduction edges by internal photoemission were from 0.4 eV too low to 1.4 eV too high. These figures are from before hydrogen was tethered to the anions in the melt. The channel's gap, which the barrier for electrons subtracts, is unchecked, as are the density, the permittivity and the bonds.", "properties": {}}, "caveats": ["The barriers rest on the dipoles of the film's faces, which the potential and the assumed amount of hydrogen set, and the standard errors leave that out. The potential feels no long-range field, and nothing keeps a film unpolarised. So a stack's barriers are for the film's middle, between faces whose own can differ by 2 eV. An insulator that is grown on a sheet may meet it quite differently, and its screening of the sheet's gap isn't included.", "A stack has a gap if r²SCAN gives it over 0.3 eV at its one k-point. The others are averaged in, and the mean is unsound if they are the majority.", "By our own rule, a cell is partly crystallised if its cations' strongest Bragg peak is over half a perfect crystal's. Glassy ones have 0.15 to 0.4 of it, and some lie between.", "The hybrid's gaps of these glasses can miss those of real films by about 2 eV either way. Silica's is 9.9 eV against a measured 8.9 (Afanas'ev and Stesmans, 2000).", "The quick quench leaves defects in some films, such as molecules of water, or silicon with under four anions."], "this_stack": {"electron_barrier_ev": 3.143, "hole_barrier_ev": 3.613, "r2scan_gap_at_one_k_point_ev": 2.006}, "mean_of_all_stacks": {"electron_barrier_ev": 2.171, "hole_barrier_ev": 4.585, "percent_with_a_gap": 100.0}, "partly_crystallised": false, "strongest_bragg_peak_of_the_cations": 0.181, "closest_pair_across_without_hydrogen": {"atoms": "Se–O", "angstrom": 3.19}, "hydrogens_on_no_anion": 0, "oxygens_with_two_or_more_hydrogens": 0, "silicons_with_under_four_anions": 0, "quench_ps": 13.8, "structure_from_learned_potential": {"lattice_angstrom": [[11.46, 0.0, 0.0], [-5.73, 9.924, 0.0], [0.0, 0.0, 29.312]], "sites_fractional": [["Mo", 0.1533, 0.6522, 0.0516], ["Se", 0.8194, 0.3182, 0.9954], ["Se", 0.8196, 0.3189, 0.1082], ["Mo", 0.3199, 0.9858, 0.0518], ["Se", 0.9865, 0.6521, 0.9954], ["Se", 0.9867, 0.6527, 0.108], ["Mo", 0.1516, 0.1517, 0.0516], ["Se", 0.8203, 0.8198, 0.995], ["Se", 0.8194, 0.8194, 0.1079], ["Mo", 0.3192, 0.4852, 0.0515], ["Se", 0.9859, 0.1528, 0.9951], ["Se", 0.9858, 0.1524, 0.1082], ["Mo", 0.4862, 0.8195, 0.0514], ["Se", 0.1531, 0.4859, 0.9949], ["Se", 0.1533, 0.4859, 0.1081], ["Mo", 0.4855, 0.318, 0.0517], ["Se", 0.1534, 0.9859, 0.9954], ["Se", 0.1526, 0.9858, 0.1081], ["Mo", 0.6531, 0.6532, 0.0514], ["Se", 0.3187, 0.3177, 0.9955], ["Se", 0.3179, 0.3176, 0.1074], ["Mo", 0.8197, 0.9863, 0.0516], ["Se", 0.4861, 0.6524, 0.995], ["Se", 0.4862, 0.6528, 0.1076], ["Mo", 0.6528, 0.1524, 0.0518], ["Se", 0.3194, 0.8193, 0.9952], ["Se", 0.3198, 0.8191, 0.108], ["Mo", 0.8203, 0.4851, 0.0517], ["Se", 0.4862, 0.1521, 0.9952], ["Se", 0.4859, 0.1525, 0.1082], ["Mo", 0.9863, 0.8193, 0.0516], ["Se", 0.653, 0.4855, 0.9953], ["Se", 0.6531, 0.486, 0.1075], ["Mo", 0.9864, 0.3192, 0.0517], ["Se", 0.653, 0.9863, 0.9953], ["Se", 0.6525, 0.9855, 0.1079], ["Si", 0.0548, 0.5539, 0.8629], ["O", 0.3076, 0.6667, 0.6936], ["Si", 0.8431, 0.7584, 0.362], ["Al", 0.9293, 0.2171, 0.4135], ["O", 0.2762, 0.4838, 0.2372], ["Al", 0.0574, 0.9173, 0.7219], ["O", 0.6114, 0.2088, 0.6785], ["O", 0.4412, 0.5223, 0.6992], ["Si", 0.493, 0.3419, 0.41], ["Al", 0.3557, 0.2466, 0.5057], ["O", 0.3997, 0.2472, 0.4495], ["Si", 0.8914, 0.5927, 0.5863], ["O", 0.1551, 0.6818, 0.8971], ["O", 0.0313, 0.8289, 0.8994], ["O", 0.2119, 0.6519, 0.2747], ["O", 0.141, 0.9035, 0.5823], ["Al", 0.5631, 0.6284, 0.3135], ["O", 0.9804, 0.5655, 0.5502], ["O", 0.827, 0.1314, 0.6119], ["Al", 0.2151, 0.7508, 0.7214], ["O", 0.4794, 0.7541, 0.6239], ["O", 0.794, 0.479, 0.7081], ["O", 0.2525, 0.9236, 0.3351], ["Al", 0.1609, 0.201, 0.7579], ["O", 0.4534, 0.6192, 0.3537], ["O", 0.4875, 0.3802, 0.5331], ["O", 0.0572, 0.0301, 0.7604], ["O", 0.3903, 0.1194, 0.7777], ["O", 0.5467, 0.096, 0.3541], ["Al", 0.4336, 0.0675, 0.5734], ["O", 0.0499, 0.3672, 0.5935], ["O", 0.5625, 0.5976, 0.5823], ["O", 0.5644, 0.2293, 0.59], ["O", 0.7812, 0.2042, 0.397], ["O", 0.9888, 0.7759, 0.3475], ["Si", 0.512, 0.2681, 0.7874], ["Al", 0.4409, 0.5834, 0.41], ["Al", 0.8589, 0.7956, 0.6382], ["O", 0.5727, 0.7248, 0.4429], ["O", 0.0238, 0.4217, 0.2314], ["O", 0.2048, 0.2309, 0.3034], ["Al", 0.2883, 0.9502, 0.7868], ["O", 0.2408, 0.8415, 0.5103], ["O", 0.5002, 0.0111, 0.5294], ["O", 0.0085, 0.1451, 0.6839], ["O", 0.8055, 0.2167, 0.7427], ["O", 0.4599, 0.4594, 0.1947], ["Si", 0.9956, 0.0365, 0.3863], ["Si", 0.0684, 0.0958, 0.6434], ["O", 0.7235, 0.2309, 0.5127], ["Si", 0.6052, 0.7431, 0.6068], ["Si", 0.5208, 0.819, 0.4695], ["O", 0.0507, 0.6151, 0.7216], ["O", 0.5384, 0.665, 0.2572], ["O", 0.2427, 0.6623, 0.5831], ["O", 0.4495, 0.437, 0.2865], ["O", 0.0756, 0.9499, 0.4974], ["Si", 0.1187, 0.7842, 0.8673], ["O", 0.8259, 0.2142, 0.8351], ["O", 0.6539, 0.9717, 0.4764], ["O", 0.1127, 0.4019, 0.3098], ["O", 0.6217, 0.3243, 0.3968], ["O", 0.5444, 0.5017, 0.4204], ["Si", 0.4327, 0.3783, 0.7059], ["Al", 0.2415, 0.7709, 0.454], ["O", 0.9577, 0.1587, 0.274], ["Al", 0.1059, 0.5236, 0.5592], ["Al", 0.2255, 0.9408, 0.6341], ["O", 0.3232, 0.092, 0.5342], ["O", 0.6977, 0.7538, 0.6502], ["Al", 0.712, 0.3219, 0.5576], ["Si", 0.6107, 0.5259, 0.5464], ["Al", 0.1818, 0.4244, 0.7957], ["O", 0.2373, 0.3034, 0.811], ["O", 0.82, 0.3545, 0.6015], ["Si", 0.1815, 0.9388, 0.53], ["O", 0.0757, 0.3007, 0.7564], ["O", 0.1569, 0.6042, 0.4707], ["Al", 0.4043, 0.0619, 0.3268], ["O", 0.2987, 0.4911, 0.441], ["Si", 0.1582, 0.496, 0.2638], ["Al", 0.3292, 0.7496, 0.6353], ["O", 0.9476, 0.5891, 0.6374], ["Si", 0.4019, 0.6234, 0.724], ["O", 0.4929, 0.32, 0.837], ["O", 0.3753, 0.9062, 0.5975], ["O", 0.446, 0.7505, 0.5164], ["Al", 0.8387, 0.0112, 0.5797], ["O", 0.3646, 0.4442, 0.8928], ["O", 0.4951, 0.3529, 0.6593], ["Si", 0.1672, 0.4706, 0.467], ["O", 0.0358, 0.3506, 0.4436], ["O", 0.691, 0.6181, 0.5041], ["Si", 0.1328, 0.8783, 0.3719], ["O", 0.0144, 0.1812, 0.3627], ["O", 0.6264, 0.0186, 0.7923], ["O", 0.1565, 0.4293, 0.5222], ["Si", 0.7265, 0.1776, 0.7928], ["O", 0.5213, 0.3757, 0.7495], ["O", 0.876, 0.7231, 0.5891], ["O", 0.371, 0.0992, 0.6324], ["Si", 0.6147, 0.0867, 0.4912], ["O", 0.4062, 0.8178, 0.4368], ["Al", 0.6777, 0.6482, 0.4491], ["O", 0.7241, 0.6697, 0.3273], ["O", 0.5385, 0.7607, 0.7391], ["Al", 0.7661, 0.3181, 0.7022], ["Si", 0.5151, 0.2297, 0.6442], ["O", 0.9303, 0.7605, 0.6913], ["Al", 0.5153, 0.8767, 0.7659], ["O", 0.1288, 0.0036, 0.6676], ["Al", 0.9555, 0.2375, 0.7144], ["O", 0.9191, 0.4377, 0.8891], ["O", 0.7274, 0.4848, 0.5663], ["O", 0.2388, 0.9116, 0.843], ["O", 0.9647, 0.0803, 0.4369], ["O", 0.1237, 0.0167, 0.3854], ["Al", 0.0414, 0.0801, 0.4923], ["O", 0.6956, 0.8627, 0.5704], ["O", 0.654, 0.2677, 0.7883], ["O", 0.9352, 0.9688, 0.619], ["O", 0.1622, 0.8682, 0.7461], ["O", 0.3534, 0.8461, 0.7645], ["Al", 0.3692, 0.354, 0.8482], ["O", 0.1147, 0.4738, 0.838], ["O", 0.1597, 0.819, 0.4165], ["Si", 0.0738, 0.2455, 0.3106], ["Al", 0.3583, 0.8097, 0.5475], ["O", 0.022, 0.6563, 0.8326], ["Si", 0.9315, 0.6087, 0.6917], ["O", 0.3979, 0.3101, 0.3648], ["O", 0.8142, 0.7137, 0.4143], ["O", 0.2348, 0.8181, 0.6657], ["O", 0.3168, 0.557, 0.7701], ["O", 0.4048, 0.1823, 0.2922], ["Si", 0.3644, 0.2878, 0.3113], ["O", 0.1531, 0.2041, 0.6051], ["Al", 0.1118, 0.2711, 0.556], ["O", 0.8686, 0.9158, 0.3617], ["O", 0.5569, 0.1144, 0.4446], ["Si", 0.9037, 0.2891, 0.6189], ["O", 0.9163, 0.3267, 0.6738], ["O", 0.2811, 0.2621, 0.7153], ["O", 0.1933, 0.2275, 0.5093], ["Si", 0.4303, 0.5174, 0.2407], ["Si", 0.6317, 0.1852, 0.3975], ["O", 0.9549, 0.1124, 0.5362], ["H", 0.1688, 0.6793, 0.297], ["H", 0.5516, 0.4815, 0.1894], ["H", 0.9403, 0.2131, 0.2529], ["H", 0.0372, 0.4448, 0.1994], ["H", 0.8617, 0.4679, 0.9021], ["H", 0.432, 0.4806, 0.9161], ["H", 0.04, 0.9144, 0.8918], ["H", 0.8536, 0.2937, 0.8541]]}, "structure_after_r2scan": {"lattice_angstrom": [[11.46, 0.0, 0.0], [-5.73, 9.924, 0.0], [0.0, 0.0, 29.312]], "sites_fractional": [["Mo", 0.1246, 0.6514, 0.0469], ["Se", 0.7904, 0.317, 0.9905], ["Se", 0.7911, 0.3179, 0.1038], ["Mo", 0.291, 0.9847, 0.0474], ["Se", 0.9578, 0.6507, 0.9903], ["Se", 0.9579, 0.6512, 0.1037], ["Mo", 0.1238, 0.1511, 0.0472], ["Se", 0.7911, 0.8181, 0.9902], ["Se", 0.791, 0.8179, 0.1037], ["Mo", 0.2909, 0.4841, 0.0471], ["Se", 0.9574, 0.1513, 0.9903], ["Se", 0.9572, 0.1511, 0.1038], ["Mo", 0.4576, 0.8182, 0.0471], ["Se", 0.1245, 0.4845, 0.9903], ["Se", 0.1243, 0.4846, 0.1038], ["Mo", 0.4567, 0.3173, 0.0472], ["Se", 0.1246, 0.985, 0.9907], ["Se", 0.1235, 0.9841, 0.1039], ["Mo", 0.6243, 0.6518, 0.047], ["Se", 0.2902, 0.3171, 0.9904], ["Se", 0.2898, 0.317, 0.1038], ["Mo", 0.7908, 0.9845, 0.047], ["Se", 0.4572, 0.6513, 0.9904], ["Se", 0.4575, 0.6516, 0.1037], ["Mo", 0.6239, 0.1511, 0.0473], ["Se", 0.2913, 0.8189, 0.9905], ["Se", 0.2909, 0.8178, 0.1039], ["Mo", 0.7915, 0.4844, 0.047], ["Se", 0.4572, 0.151, 0.9905], ["Se", 0.4574, 0.1514, 0.104], ["Mo", 0.9574, 0.8175, 0.0469], ["Se", 0.6239, 0.4843, 0.9904], ["Se", 0.625, 0.4848, 0.1032], ["Mo", 0.9576, 0.3178, 0.0471], ["Se", 0.6241, 0.9848, 0.9904], ["Se", 0.6242, 0.9844, 0.1038], ["Si", 0.0626, 0.5538, 0.8607], ["O", 0.3154, 0.6638, 0.6949], ["Si", 0.8467, 0.7615, 0.3638], ["Al", 0.9316, 0.2166, 0.416], ["O", 0.2761, 0.49, 0.2416], ["Al", 0.0665, 0.9154, 0.7234], ["O", 0.6213, 0.2081, 0.6806], ["O", 0.4493, 0.5213, 0.6982], ["Si", 0.4983, 0.342, 0.4116], ["Al", 0.3618, 0.2462, 0.5073], ["O", 0.4041, 0.2461, 0.4508], ["Si", 0.8987, 0.5915, 0.5878], ["O", 0.156, 0.6809, 0.8958], ["O", 0.0254, 0.8214, 0.893], ["O", 0.2112, 0.6558, 0.2797], ["O", 0.1511, 0.9029, 0.5843], ["Al", 0.5649, 0.6299, 0.3156], ["O", 0.9923, 0.568, 0.5527], ["O", 0.8334, 0.1283, 0.6155], ["Al", 0.2231, 0.7474, 0.7222], ["O", 0.4902, 0.7514, 0.6271], ["O", 0.8018, 0.4774, 0.7129], ["O", 0.2556, 0.9291, 0.3356], ["Al", 0.1733, 0.2009, 0.7582], ["O", 0.4546, 0.6155, 0.3564], ["O", 0.4963, 0.3778, 0.5345], ["O", 0.0684, 0.0301, 0.7615], ["O", 0.4039, 0.1161, 0.7754], ["O", 0.5509, 0.1021, 0.3537], ["Al", 0.4422, 0.0662, 0.5745], ["O", 0.0591, 0.3645, 0.5982], ["O", 0.5697, 0.5939, 0.5844], ["O", 0.5749, 0.2269, 0.5913], ["O", 0.7852, 0.2045, 0.3979], ["O", 0.9928, 0.7794, 0.3491], ["Si", 0.5235, 0.2658, 0.7846], ["Al", 0.4436, 0.5805, 0.4126], ["Al", 0.8703, 0.7948, 0.6397], ["O", 0.5764, 0.7229, 0.4447], ["O", 0.023, 0.4276, 0.2355], ["O", 0.2086, 0.2357, 0.3063], ["Al", 0.2988, 0.9485, 0.7868], ["O", 0.2457, 0.8405, 0.5115], ["O", 0.5061, 0.0122, 0.5293], ["O", 0.0221, 0.1489, 0.6851], ["O", 0.8192, 0.2067, 0.746], ["O", 0.454, 0.4683, 0.1951], ["Si", 0.9995, 0.0385, 0.3886], ["Si", 0.0793, 0.0957, 0.645], ["O", 0.7284, 0.232, 0.5113], ["Si", 0.6149, 0.7402, 0.6091], ["Si", 0.5262, 0.8189, 0.4706], ["O", 0.0598, 0.6117, 0.7219], ["O", 0.5396, 0.6698, 0.2601], ["O", 0.2517, 0.6604, 0.5853], ["O", 0.4521, 0.4405, 0.2875], ["O", 0.0817, 0.951, 0.4998], ["Si", 0.1233, 0.783, 0.8643], ["O", 0.8143, 0.2091, 0.8401], ["O", 0.6598, 0.9717, 0.4767], ["O", 0.1115, 0.4033, 0.3132], ["O", 0.6285, 0.3265, 0.3991], ["O", 0.5493, 0.5012, 0.4225], ["Si", 0.4413, 0.3778, 0.7049], ["Al", 0.2466, 0.7718, 0.4545], ["O", 0.9613, 0.1573, 0.2771], ["Al", 0.1113, 0.5195, 0.5641], ["Al", 0.2349, 0.9404, 0.6361], ["O", 0.33, 0.0919, 0.5359], ["O", 0.7085, 0.7493, 0.652], ["Al", 0.72, 0.3202, 0.5577], ["Si", 0.6185, 0.5242, 0.5479], ["Al", 0.1974, 0.4236, 0.7976], ["O", 0.2558, 0.3033, 0.8109], ["O", 0.8312, 0.3518, 0.6001], ["Si", 0.1886, 0.939, 0.5318], ["O", 0.0896, 0.3017, 0.7579], ["O", 0.1629, 0.6046, 0.4699], ["Al", 0.4079, 0.066, 0.3264], ["O", 0.3033, 0.4868, 0.4446], ["Si", 0.1569, 0.5003, 0.2679], ["Al", 0.3412, 0.7499, 0.6368], ["O", 0.9465, 0.5815, 0.6396], ["Si", 0.4119, 0.6217, 0.7245], ["O", 0.5115, 0.3151, 0.8354], ["O", 0.3867, 0.9048, 0.5982], ["O", 0.4531, 0.7512, 0.5179], ["Al", 0.846, 0.0101, 0.5826], ["O", 0.4024, 0.4744, 0.8834], ["O", 0.5065, 0.3529, 0.6589], ["Si", 0.1708, 0.4698, 0.4692], ["O", 0.0389, 0.3489, 0.4463], ["O", 0.6975, 0.6179, 0.5058], ["Si", 0.1375, 0.8822, 0.3731], ["O", 0.0177, 0.183, 0.3654], ["O", 0.6269, 0.0133, 0.7946], ["O", 0.1585, 0.4288, 0.5247], ["Si", 0.732, 0.1709, 0.7938], ["O", 0.5289, 0.3767, 0.7491], ["O", 0.8865, 0.7236, 0.5901], ["O", 0.3818, 0.0974, 0.6342], ["Si", 0.6189, 0.0863, 0.4907], ["O", 0.4116, 0.8177, 0.4382], ["Al", 0.6822, 0.6478, 0.4508], ["O", 0.7269, 0.6725, 0.3294], ["O", 0.5485, 0.7594, 0.7395], ["Al", 0.7674, 0.3128, 0.7107], ["Si", 0.5266, 0.2283, 0.6453], ["O", 0.9403, 0.7588, 0.693], ["Al", 0.5212, 0.8704, 0.7676], ["O", 0.1382, 0.0022, 0.6693], ["Al", 0.9685, 0.2396, 0.7159], ["O", 0.9218, 0.4395, 0.885], ["O", 0.7362, 0.4836, 0.5673], ["O", 0.2478, 0.9133, 0.8429], ["O", 0.9682, 0.0802, 0.4395], ["O", 0.128, 0.0197, 0.3873], ["Al", 0.0467, 0.0808, 0.4947], ["O", 0.7049, 0.8602, 0.5728], ["O", 0.6675, 0.2667, 0.779], ["O", 0.9443, 0.9683, 0.6213], ["O", 0.1717, 0.866, 0.7467], ["O", 0.3598, 0.8399, 0.7659], ["Al", 0.3968, 0.364, 0.8449], ["O", 0.1244, 0.4709, 0.8388], ["O", 0.1668, 0.8229, 0.4172], ["Si", 0.0765, 0.2484, 0.3133], ["Al", 0.3617, 0.8067, 0.5484], ["O", 0.0368, 0.6564, 0.8278], ["Si", 0.937, 0.6045, 0.694], ["O", 0.4054, 0.3112, 0.3658], ["O", 0.8192, 0.7167, 0.4162], ["O", 0.2469, 0.8182, 0.6669], ["O", 0.3316, 0.5553, 0.7713], ["O", 0.4072, 0.186, 0.2918], ["Si", 0.3686, 0.2915, 0.3125], ["O", 0.1643, 0.2019, 0.6061], ["Al", 0.1195, 0.271, 0.5586], ["O", 0.8725, 0.9187, 0.3637], ["O", 0.5583, 0.1102, 0.4442], ["Si", 0.9091, 0.2863, 0.6223], ["O", 0.9179, 0.3244, 0.6771], ["O", 0.2906, 0.2599, 0.7145], ["O", 0.1996, 0.2284, 0.511], ["Si", 0.4302, 0.5235, 0.2428], ["Si", 0.6358, 0.186, 0.3979], ["O", 0.9616, 0.113, 0.539], ["H", 0.1637, 0.6869, 0.2984], ["H", 0.5441, 0.4904, 0.1869], ["H", 0.9377, 0.2052, 0.2553], ["H", 0.0312, 0.4587, 0.2046], ["H", 0.8645, 0.4704, 0.8977], ["H", 0.4732, 0.5285, 0.9044], ["H", 0.0314, 0.9059, 0.8857], ["H", 0.8524, 0.2957, 0.856]]}, "definitions": "The barrier for holes is the channel's valence edge less the insulator's, and that for electrons is the insulator's conduction edge less the channel's. By our own rule, the glass's valence edge passes over one filled level for every 20 anions, which in oxides usually puts it 0.2 to 0.7 eV under the highest, and with nitrogen can put it further. Its conduction edge passes over up to as many empty levels that are spread over fewer than ten atoms.", "run_times": ["r²SCAN and HSE06 on the channel in our DFT code, 2 runs (3 to 12 atoms): 10 to 58 s each on 16 vCPUs (AMD EPYC).", "melt, quench and vibrations of the glass with PET-MAD, 6 runs (121 atoms): 1,973 to 2,787 s each on 4 vCPUs (AMD EPYC).", "r²SCAN relaxation of the glass in our DFT code, 6 runs (121 atoms): 88 to 274 s each on 16 vCPUs (AMD EPYC).", "levels of the glass in our DFT code, once with HSE06 and twice with dielectric-dependent PBE0, 6 runs (121 atoms): 221 to 248 s each on 16 vCPUs (AMD EPYC).", "melt and quench of the film with PET-MAD, 16 runs (155 atoms): 986 to 2,612 s each on 4 vCPUs (AMD EPYC, Intel Xeon).", "relaxation of the sheet on the film with PET-MAD and D3, 16 runs (191 atoms): 326 to 920 s each on 4 vCPUs (AMD EPYC, Intel Xeon).", "r²SCAN+rVV10 relaxation of the stack in our DFT code, 16 runs (191 atoms): 73 to 183 s each on 16 vCPUs (AMD EPYC, Intel Xeon)."]}